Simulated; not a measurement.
{"formula": "Rb2PtPo2", "space_group": "Immm", "property": "refractive index and optical absorption", "method": {"name": "r²SCAN+rVV10 by independent particles, moved to HSE06's gap, without excitons, local fields, phonons or spin–orbit coupling", "program": "dft", "known_error": "In our tests on 54 crystals with direct gaps over 1.2 eV, it missed the refractive index measured below the gap by 3% on average, while Abbe numbers were about a quarter too high, and absorption near the edge was often only half the measured."}, "notes": ["If p, d or f levels of Pt and Po form a band edge, spin–orbit coupling mixes them, which can brighten a weak or forbidden transition, though not one that parity forbids, and can shrink the spread between polarisations.", "The onsets share the error of HSE06's gap. In our tests on nine compounds of Pd, Pt or Ir without moments, none an oxide, fluoride or chloride, HSE06 missed the measured gap by 0.3 eV on average, either way.", "Coordinates of k are in the reciprocal axes of the conventional cell.", "The remaining notes are on the crystal's structure and ground state.", "Nearly all the compounds of Po from which the hull is built are copies of like elements' compounds, so a missing competing phase is likelier than usual.", "The ground state's two gaps alone don't show whether spin–orbit coupling has inverted the bands.", "Without spin–orbit coupling, the gap in r²SCAN+rVV10 of a compound of Pb, Bi or Po can be far wider than the real one, as it is in PbTe and Bi₂Te₃.", "With spin–orbit coupling a gap in r²SCAN+rVV10 is usually too narrow, unless the bands are inverted, so it needn't be nearer the real one than the gap without."], "caution": "Some of these results are doubtful; see the notes after them.", "structure": {"cell": {"a": 4.091, "b": 8.19, "c": 10.916}, "sites": [["Rb", "4i", 0, 0, 0.2906], ["Pt", "2b", 0, 0.5, 0.5], ["Po", "4g", 0, 0.2231, 0]], "relaxed_in": "r²SCAN+rVV10", "starting_structure": "a guess, made by putting other elements into another crystal's structure, with its cell estimated from like compounds, by learned potentials and a fit to DFT's volumes"}, "values": {"refractive_index_at_long_wavelengths": 2.74, "electronic_permittivity": 7.51, "refractive_index_at_589_nm": 3.68, "refractive_index_at_589_nm_by_polarisation": {"along a": 4.3, "along b": 4.1, "along c": 2.32}, "birefringence_at_long_wavelengths": 0.962, "birefringence_at_589_nm": 1.982, "abbe_number": null, "onset_of_direct_absorption_at_1_per_μm_eV": 1.96, "onset_above_band_gap_eV": 0.92, "onset_of_direct_absorption_at_10_per_μm_eV": 2.2, "direct_absorption_at_589_nm_per_μm": 2.2, "efficiency_of_an_ideal_solar_cell_0.5_μm_thick_by_direct_absorption_percent": 10.4}, "ground_state": {"method": "r²SCAN+rVV10", "program": "dft", "energy_above_hull_meV_per_atom": 0, "magnetic_order": "none"}, "notes_on_the_results": {"notes": ["Every transition is moved up by 0.55 eV, which makes the least direct gap 1.85 eV, as in HSE06. The band gap in HSE06 is 1.04 eV, and without phonons nothing is absorbed between the two.", "The transition across r²SCAN+rVV10's least direct gap, at a point near k = (0.24, 0.5, 0), is weak: its Kane energy 2|p|²/m is 0.02 eV, as a mean over polarisations (0.00 along a, 0.00 along b and 0.06 along c). The first transition at that point whose mean Kane energy is 1 eV or more lies 0.28 eV higher.", "Some polarisation reaches 1 per μm at 1.90 eV, and at 2.02 eV all of them do, a spread of 0.11 eV. By axis, it is first reached at 2.02 eV along a, 1.90 eV along b and 1.97 eV along c.", "Up to 9 eV, the mean ε₂, smoothed by 0.1 eV, has peaks of 10 at 2.6 eV and 8.8 at 4.8 eV.", "Light of 589 nm lies above the direct gap, so the index there is the real part of a complex one, which we haven't tested and which can change fast with the wavelength. The mean index rises by 0.1761 from 656 to 486 nm, for an Abbe number of 15.3, which doesn't count, since the crystal absorbs at or near those wavelengths.", "Sunlight (AM1.5G) offers 46.0 mA/cm² above the band gap of 1.04 eV, of which a film 500 nm thick on a mirror, with no reflection at its front, absorbs 15.7 by direct transitions. With only the radiative loss of a perfect absorber with that gap, a film's efficiency would be 10.4%. With so indirect a gap a real film also absorbs with a phonon's help, as silicon does, and could be far more efficient.", "Spin–orbit coupling, which is left out, narrows the least direct gap by 0.55 eV, and may move the onsets by as much. The absorption at 589 nm could then be much stronger. A solar cell's efficiency could be far from this one."]}, "run_times": {"this_property": ["HSE06 single point with band energies (5 atoms, 128 k-points, bands at 3 k-points): 24 s on 16 vCPUs (Intel Xeon).", "r²SCAN+rVV10 single point with independent-particle optics, 2 runs (5 atoms, 288 k-points): 29 s (1 k-point for the optics, 15 empty bands) and 4.1 min (37 empty bands, k·p interpolation between the k-points) on 4 vCPUs (Intel Xeon).", "Together these used 25 vCPU-minutes."]}}